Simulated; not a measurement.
{"formula": "FrLiMoO4", "space_group": "F-43m", "property": "refractive index and optical absorption", "method": {"name": "r²SCAN+U by independent particles, moved to HSE06's gap, without excitons, local fields, phonons or spin–orbit coupling", "program": "dft", "known_error": "In our tests on 54 crystals with direct gaps over 1.2 eV, it missed the refractive index measured below the gap by 3% on average, while Abbe numbers were about a quarter too high, and absorption near the edge was often only half the measured."}, "notes": ["The onsets share the error of HSE06's gap. In our tests on 35 oxides of early transition metals to which it gave over 4 eV, HSE06's gap was always wider than the measured one, mostly an edge of absorption, by 1.0 eV on average.", "The remaining notes are on the crystal's structure and ground state.", "Nearly all the compounds of Fr from which the hull is built are copies of like elements' compounds, so a missing competing phase is likelier than usual.", "In our tests on oxides, the gap in r²SCAN with a U missed measured ones by 0.5 eV on average, and was about as often too wide as too narrow."], "values": {"refractive_index_at_long_wavelengths": 1.71, "electronic_permittivity": 2.93, "refractive_index_at_589_nm": 1.74, "abbe_number": 35, "onset_of_direct_absorption_at_1_per_μm_eV": 5.98, "onset_above_band_gap_eV": 0.04, "onset_of_direct_absorption_at_10_per_μm_eV": 6.01, "direct_absorption_at_589_nm_per_μm": 0, "efficiency_of_an_ideal_solar_cell_0.5_μm_thick_by_direct_absorption_percent": 0.0}, "structure": {"cell": {"a": 8.448}, "sites": [["Fr", "4a", 0, 0, 0], ["Li", "4c", 0.25, 0.25, 0.25], ["Mo", "4b", 0.5, 0.5, 0.5], ["O", "16e", 0.3794, 0.3794, 0.3794]], "relaxed_in": "r²SCAN+U (U = 2.7 eV on Mo)", "starting_structure": "a guess, made by putting other elements into another crystal's structure, with its cell estimated from like compounds, by learned potentials and a fit to DFT's volumes"}, "ground_state": {"method": "r²SCAN+U", "program": "dft", "energy_above_hull_meV_per_atom": 0, "magnetic_order": "none"}, "notes_on_the_results": {"notes": ["Every transition is moved up by 0.93 eV, which makes the least direct gap 5.95 eV, as in HSE06. That is also its band gap, to within 0.02 eV.", "The transition across r²SCAN+U's least direct gap, at Γ, is forbidden or nearly so: its Kane energy 2|p|²/m is under 0.01 eV. The first transition at that point whose mean Kane energy is 1 eV or more lies 0.08 eV higher. But absorption is strong just above that gap, so the transition across the least direct gap doesn't describe the edge.", "Up to 13 eV, the mean ε₂, smoothed by 0.1 eV, has 9 peaks, of which the lowest in energy and the most prominent are 5.2 at 6.2 eV, 3.1 at 8.3 eV, 4.6 at 9.8 eV and 3.9 at 11.4 eV."]}, "run_times": {"this_property": ["HSE06 single point (7 atoms, 4×4×4 k-mesh): 10 s on 16 vCPUs (Intel Xeon).", "r²SCAN+U single point with independent-particle optics, 2 runs (7 atoms, 7×7×7 k-mesh): 19 s (1 k-point for the optics, 23 empty bands) and 2.3 min (35 empty bands, k·p interpolation between the k-points) on 4 vCPUs (Intel Xeon).", "Together these used 13 vCPU-minutes."]}}